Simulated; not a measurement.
{"formula": "Zr2Co3Ru", "space_group": "P6_3/mmc", "property": "Bader charges", "method": {"name": "r²SCAN, with Bader's analysis of the density", "program": "our DFT code", "known_error": "In our tests on over 100 crystals, our DFT code's and VASP's mean charges of an element differed by 0.01 e in the median, and by about 0.3 e at most, in perchlorates, where our DFT code's match a calculation with all the electrons."}, "notes": ["A Bader charge is not an oxidation state: in a salt it's usually smaller, and in an alloy it also counts how the atoms share the space.", "Our own script averages the atoms' charges, and gives any maximum of the density on a bond between two like atoms of a non-metal or metalloid to those atoms.", "Electrons between the atoms, as in an electride, count as an atom's unless the density has a maximum there.", "The remaining notes are on the crystal's structure and ground state.", "r²SCAN puts the magnetic metals Cr, Fe and Co too low in energy beside many of their compounds, so one that has been made can seem unstable, most of all where that element is among its competing phases.", "r²SCAN can give a metal moments that are too large, or that the real one lacks, and can choose the wrong order."], "caution": "The crystal's structure or ground state is in some doubt; see the notes after the results.", "structure": {"cell": {"a": 4.847, "c": 8.613}, "sites": [["Zr", "4f", "1/3", "2/3", 0.0718], ["Co", "6h", 0.8297, 0.6594, 0.25], ["Ru", "2a", 0, 0, 0]], "relaxed_in": "r²SCAN", "starting_structure": "a calculated one from the Alexandria database"}, "values": {"mean_charges_e": {"Zr": 1.46, "Co": -0.55, "Ru": -1.27}, "mean_basin_volumes_Å3": {"Zr": 13.7, "Co": 13.7, "Ru": 19.1}}, "ground_state": {"method": "r²SCAN", "program": "our DFT code", "energy_above_hull_meV_per_atom": 112, "magnetic_order": "antiferromagnetic", "kind_of_order_is_decided_in_this_method": false}, "notes_on_the_results": {"notes": ["The remaining notes are on the crystal's structure and ground state.", "Another structure of this formula, one built by analogy with a form of Zr₂FeCo₃, in space group R-3m, lies 13 meV per atom below the crystal.", "The magnetic order is undecided, since the lowest states are too close to rank with confidence.", "In its magnetic order, a distortion shifts atoms by up to 0.02 Å, which is averaged out in the structure that is given."]}, "run_times": {"this_property": ["Our DFT code, r²SCAN single point with Bader charges (24 atoms, 300 k-points, spin-polarised): 66 s on 16 vCPUs (AMD EPYC)."]}}